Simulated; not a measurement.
{"formula": "PdAg2Au", "space_group": "P4/mmm", "property": "Bader charges", "method": {"name": "r²SCAN, with Bader's analysis of the density", "program": "our DFT code", "known_error": "In our tests on over 100 crystals, our DFT code's and VASP's mean charges of an element differed by 0.01 e in the median, and by about 0.3 e at most, in perchlorates, where our DFT code's match a calculation with all the electrons."}, "notes": ["A Bader charge is not an oxidation state: in a salt it's usually smaller, and in an alloy it also counts how the atoms share the space.", "Our own script averages the atoms' charges, and gives any maximum of the density on a bond between two like atoms of a non-metal or metalloid to those atoms.", "Electrons between the atoms, as in an electride, count as an atom's unless the density has a maximum there.", "The values leave out spin–orbit coupling."], "structure": {"cell": {"a": 4.048, "c": 4.067}, "sites": [["Pd", "1a", 0, 0, 0], ["Ag", "2e", 0, 0.5, 0.5], ["Au", "1c", 0.5, 0.5, 0]], "relaxed_in": "r²SCAN", "starting_structure": "a calculated one from the Alexandria database"}, "values": {"mean_charges_e": {"Pd": -0.1, "Ag": 0.18, "Au": -0.27}, "mean_basin_volumes_Å3": {"Pd": 16.5, "Ag": 15.6, "Au": 18.9}}, "ground_state": {"method": "r²SCAN", "program": "our DFT code", "energy_above_hull_meV_per_atom": 0, "magnetic_order": "none"}, "run_times": {"this_property": ["Our DFT code, r²SCAN single point with Bader charges (4 atoms, 3,136 k-points): 16 s on 4 vCPUs (AMD EPYC)."]}}